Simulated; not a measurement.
{"formula": "Tl2U3SbO12", "space_group": "C2/m", "property": "magnetic ordering temperature, exchange couplings and magnons", "method": {"name": "r²SCAN+U (U = 1 eV on uranium) fit to collinear orders' energies, with a classical Monte Carlo", "program": "The DFT code and UppASD 6.0.2", "known_error": "Our tests had too few crystals with such spins to give its error."}, "notes": ["These values belong to the calculated collinear order, which may well not be the real one, and another order would have others.", "The couplings are from the energies of collinear orders, with the relaxed crystal held. 10 runs were made, in cells of up to 36 atoms. The k-meshes have 15 to 18 points.", "The Curie–Weiss temperature is much rougher than an ordering temperature, and can have the wrong sign where couplings compete.", "With the same couplings, quantum spins S would have mean-field and Curie–Weiss temperatures (S + 1)/S times as large as these classical ones.", "With a U the couplings and magnons may still be too strong. Classical spins order too low, which can hide that in the temperature.", "An element's sites are numbered as they come in the structure.", "The remaining notes are on the crystal's structure and ground state.", "The ground state's moments on uranium are the spins alone, without the orbital moments that spin–orbit coupling brings. The real moments on uranium, and their order, may be quite different, or they may vanish.", "In our tests on UO₂, CeO₂ and CeF₃, the gap in r²SCAN+U was about 1 to 3 eV too narrow (against the measured gaps in Chen and Kaltsoyannis, J. Phys. Chem. C 126, 11426, 2022; Lukens et al., Chemical Science, 2023; and Itoh et al., Journal of Luminescence, 2009).", "With spin–orbit coupling a gap in r²SCAN+U is usually too narrow, so it needn't be nearer the real one than the gap without.", "r²SCAN+U can choose the wrong magnetic order, or give one to a crystal that really has none.", "With a U, an order of the f orbitals can distort a crystal far more than it really does."], "caution": "The crystal's structure or ground state is in some doubt; see the notes after the results.", "structure": {"cell": {"a": 13.171, "b": 7.969, "c": 7.702, "beta": 123.42}, "sites": [["Tl", "4i", 0.3084, 0, 0.9672], ["U", "2a", 0, 0, 0], ["U", "4f", 0.25, 0.25, 0.5], ["Sb", "2c", 0, 0, 0.5], ["O", "4i", 0.0613, 0, 0.7993], ["O", "4i", 0.3119, 0, 0.569], ["O", "8j", 0.1234, 0.1741, 0.5633], ["O", "8j", 0.1319, 0.1929, 0.1905]], "relaxed_in": "r²SCAN+U (U = 1 eV on uranium)", "starting_structure": "a calculated one from the Alexandria database"}, "values": {"curie_temperature_K": null}, "ground_state": {"method": "r²SCAN+U", "program": "dft", "energy_above_hull_meV_per_atom": 31, "magnetic_order": "ferromagnetic", "kind_of_order_is_decided_in_this_method": false}, "notes_on_the_results": {"notes": ["Because of the f moments of U, none of the figures below is given as a value.", "They are fitted to E = −Σ J e·e over pairs of unit vectors, so a positive J favours parallel spins. There are 4 couplings, out to 8.0 Å, which take in those of longer bonds. The fit misses the energies by 0.00 meV per spin, where those energies span 0.22 meV per spin. The spins are U1 1.0 μB, by the orders' net moments. Spin–orbit coupling is left out, and the functional describes the f moments of U badly, so what follows may be far from the truth.", "The chief couplings in meV, each with the first atom's number of such neighbours: U1–U1 −0.01 (4 at 7.70 Å), 0.00 (2 at 7.70 Å), +0.05 (4 at 7.92 Å), 0.00 (2 at 7.97 Å).", "All of one atom's couplings add up to: U1 +0.15 meV.", "Cooled in UppASD, the model ends in another collinear order, 0.03 meV per spin below this order. That gain is 30.2% of the cooled state's energy. In that state the U1–U1 pairs at 7.70 Å that are parallel in this order have a mean cosine of −1.00.", "In a classical Monte Carlo (UppASD) the cooled state orders at 0.60 K, against 0.86 K in mean field. That state isn't the collinear order that was calculated. The Curie–Weiss temperature is +0.60 K for these classical spins.", "The remaining notes are on the crystal's structure and ground state.", "The crystal's relaxation moved far from the starting structure.", "The crystal's relaxation began in space group R-3m with 18 atoms in the primitive cell, and didn't keep that symmetry.", "The magnetic order is undecided, since the lowest states are too close to rank with confidence. The spins lie 7.7 Å or more apart and hardly couple, so they would be paramagnetic at all but the lowest temperatures."]}, "run_times": {"this_property": ["r²SCAN+U single point, 10 runs (36 atoms, spin-polarised): from 57 s (15 k-points) to 2.5 min (18 k-points) on 16 vCPUs (Intel Xeon), summing to 15 min.", "UppASD, classical Heisenberg Monte Carlo temperature scan with the model's ground state (1 spin and 6 couplings per cell, supercells of some thousands of spins): 23 s on 16 vCPUs (Intel Xeon).", "Together these used 4.2 vCPU-hours."]}}